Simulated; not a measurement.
{"material": "amorphous Si₀.₆Hf₀.₄O₁.₇₁N₀.₁₉ on 4H-SiC", "family": "amorphous insulators on GaN and silicon carbide", "design": {"channel": "4H-SiC", "host": "Si", "guest": "Hf", "share": 0.4, "nitrogen": 0.1}, "what": "one periodic stack of amorphous Si₀.₆Hf₀.₄O₁.₇₁N₀.₁₉ and 4H-SiC(0001), with two interfaces", "formula": "Hf14C120H24N8O70Si141", "method": "Quenched from the melt with the learned potential PET-MAD, and partly relaxed in r²SCAN with the channel's inner planes held. The barriers use this stack's line-up, HSE06 edges for the channel, and dielectric-dependent PBE0 edges for the vibrating glass. The channel is two mirrored halves, whose backs are capped with hydrogen and face each other across a gap.", "check_against_measurements": {"summary": "Barriers for holes were compared with 18 photoemission values from three groups, mostly of simple oxides on GaN. A change of insulator within one group's values was 0.63 eV off, against 1.03 eV for predicting no change, but among the metal oxides alone it was hardly better than predicting no change. Barriers for electrons failed the same check (1.6 eV off, no better than no change), and oxynitrides, the interface's own dipole and the other properties are unchecked.", "properties": {"barrier for holes": {"bar": "missed, with an error in a change of 0.63 eV, where 0.5 was allowed and predicting no change gives 1.03", "least_change_taken_as_resolved": "0.65 eV"}}, "failed": {"barrier for electrons": "an error in a change of 1.63 eV, against a bar of 0.50 and 1.60 for predicting no change"}}, "known_limit": "Against 12 measured cases on GaN and SiC, ten of this method's conduction edges were within about 0.8 eV, as often high as low. MgO's was about 3 eV too low, and that of an oxide of Al and Ti 1.5 eV too high. So a change in the barrier for electrons between insulators was no better than predicting none.", "caveats": ["By our own rule, a cell is partly crystallised if its cations' strongest Bragg peak is over half a perfect crystal's. Glassy ones have 0.15 to 0.4 of it, and some lie between.", "The hybrid's gaps of these glasses can miss those of real films by about 2 eV either way. Silica's is 9.9 eV against a measured 8.9 (Afanas'ev and Stesmans, 2000), and MgO's barriers on GaN are 2.3 eV for holes and 0.1 for electrons, against a measured 1.2 and 2.8 (Supardan and colleagues, 2019)."], "against_photoemission": "This very pair wasn't compared. In the check's SiO₂ on 4H-SiC, the insulator's conduction edge over the channel's valence edge is 0.13 eV above one group's measured value, and the barrier for holes is 0.88 eV above one group's measured value. Nitrogen moves the valence edge, and this design may miss by another amount.", "quench_ps": 13.8, "partly_crystallised": false, "strongest_bragg_peak_of_the_cations": 0.405, "barriers_ev": {"electrons": 1.876, "holes": 2.146}, "r2scan_gap_at_one_k_point_ev": 2.185, "largest_force_left_ev_angstrom": 0.054, "structure_from_learned_potential": {"lattice_angstrom": [[9.228, 5.328, 0.0], [-9.228, 5.328, 0.0], [0.0, 0.0, 45.597]], "sites_fractional": [["Si", 0.9978, 0.4997, 0.6012], ["Si", 0.1688, 0.837, 0.6024], ["Si", 0.0009, 0.0078, 0.6007], ["Si", 0.1668, 0.3378, 0.5998], ["Si", 0.3314, 0.6661, 0.6013], ["Si", 0.3325, 0.1691, 0.6006], ["Si", 0.4984, 0.501, 0.6002], ["Si", 0.6657, 0.8338, 0.603], ["Si", 0.4991, 0.0017, 0.6006], ["Si", 0.6645, 0.3304, 0.6009], ["Si", 0.8292, 0.6618, 0.6017], ["Si", 0.8275, 0.1661, 0.5998], ["C", 0.1651, 0.6687, 0.5879], ["C", 0.3322, 0.0011, 0.5877], ["C", 0.1669, 0.1702, 0.5865], ["C", 0.3331, 0.5025, 0.5863], ["C", 0.4995, 0.8335, 0.5886], ["C", 0.5007, 0.3345, 0.5871], ["C", 0.6666, 0.6689, 0.5881], ["C", 0.8306, 0.9995, 0.5877], ["C", 0.6635, 0.1663, 0.5856], ["C", 0.8314, 0.4982, 0.5875], ["C", 0.9989, 0.835, 0.5897], ["C", 0.9973, 0.333, 0.5873], ["Si", 0.1664, 0.6673, 0.5462], ["Si", 0.3331, 1.0, 0.546], ["Si", 0.1668, 0.1674, 0.5455], ["Si", 0.3333, 0.5005, 0.5454], ["Si", 0.5002, 0.8332, 0.5463], ["Si", 0.5002, 0.3334, 0.5458], ["Si", 0.6667, 0.6674, 0.5462], ["Si", 0.8324, 0.9995, 0.546], ["Si", 0.666, 0.1667, 0.5451], ["Si", 0.8328, 0.4994, 0.5459], ["Si", 0.9999, 0.8334, 0.5466], ["Si", 0.9994, 0.3333, 0.5458], ["C", 0.1667, 0.5, 0.5321], ["C", 0.3333, 0.8333, 0.5321], ["C", 0.1667, 1.0, 0.5321], ["C", 0.3333, 0.3333, 0.5321], ["C", 0.5, 0.6667, 0.5321], ["C", 0.5, 0.1667, 0.5321], ["C", 0.6667, 0.5, 0.5321], ["C", 0.8333, 0.8333, 0.5321], ["C", 0.6667, 1.0, 0.5321], ["C", 0.8333, 0.3333, 0.5321], ["C", 0.0, 0.6667, 0.5321], ["C", 0.0, 0.1667, 0.5321], ["Si", 0.1667, 0.5, 0.4906], ["Si", 0.3333, 0.8333, 0.4906], ["Si", 0.1667, 1.0, 0.4906], ["Si", 0.3333, 0.3333, 0.4906], ["Si", 0.5, 0.6667, 0.4906], ["Si", 0.5, 0.1667, 0.4906], ["Si", 0.6667, 0.5, 0.4906], ["Si", 0.8333, 0.8333, 0.4906], ["Si", 0.6667, 1.0, 0.4906], ["Si", 0.8333, 0.3333, 0.4906], ["Si", 0.0, 0.6667, 0.4906], ["Si", 0.0, 0.1667, 0.4906], ["C", 0.1667, 0.6667, 0.4767], ["C", 0.3333, 0.0, 0.4767], ["C", 0.1667, 0.1667, 0.4767], ["C", 0.3333, 0.5, 0.4767], ["C", 0.5, 0.8333, 0.4767], ["C", 0.5, 0.3333, 0.4767], ["C", 0.6667, 0.6667, 0.4767], ["C", 0.8333, 0.0, 0.4767], ["C", 0.6667, 0.1667, 0.4767], ["C", 0.8333, 0.5, 0.4767], ["C", 0.0, 0.8333, 0.4767], ["C", 0.0, 0.3333, 0.4767], ["Si", 0.1667, 0.6667, 0.4353], ["Si", 0.3333, 0.0, 0.4353], ["Si", 0.1667, 0.1667, 0.4353], ["Si", 0.3333, 0.5, 0.4353], ["Si", 0.5, 0.8333, 0.4353], ["Si", 0.5, 0.3333, 0.4353], ["Si", 0.6667, 0.6667, 0.4353], ["Si", 0.8333, 0.0, 0.4353], ["Si", 0.6667, 0.1667, 0.4353], ["Si", 0.8333, 0.5, 0.4353], ["Si", 0.0, 0.8333, 0.4353], ["Si", 0.0, 0.3333, 0.4353], ["C", 1.0, 0.5, 0.4217], ["C", 0.1667, 0.8333, 0.4217], ["C", 0.0, 0.0, 0.4217], ["C", 0.1667, 0.3333, 0.4217], ["C", 0.3333, 0.6667, 0.4217], ["C", 0.3333, 0.1667, 0.4217], ["C", 0.5, 0.5, 0.4217], ["C", 0.6667, 0.8333, 0.4217], ["C", 0.5, 1.0, 0.4217], ["C", 0.6667, 0.3333, 0.4217], ["C", 0.8333, 0.6667, 0.4217], ["C", 0.8333, 0.1667, 0.4217], ["Si", 1.0, 0.5, 0.3801], ["Si", 0.1667, 0.8333, 0.3801], ["Si", 0.0, 0.0, 0.3801], ["Si", 0.1667, 0.3333, 0.3801], ["Si", 0.3333, 0.6667, 0.3801], ["Si", 0.3333, 0.1667, 0.3801], ["Si", 0.5, 0.5, 0.3801], ["Si", 0.6667, 0.8333, 0.3801], ["Si", 0.5, 1.0, 0.3801], ["Si", 0.6667, 0.3333, 0.3801], ["Si", 0.8333, 0.6667, 0.3801], ["Si", 0.8333, 0.1667, 0.3801], ["C", 0.1667, 0.6667, 0.3663], ["C", 0.3333, 0.0, 0.3663], ["C", 0.1667, 0.1667, 0.3663], ["C", 0.3333, 0.5, 0.3663], ["C", 0.5, 0.8333, 0.3663], ["C", 0.5, 0.3333, 0.3663], ["C", 0.6667, 0.6667, 0.3663], ["C", 0.8333, 0.0, 0.3663], ["C", 0.6667, 0.1667, 0.3663], ["C", 0.8333, 0.5, 0.3663], ["C", 0.0, 0.8333, 0.3663], ["C", 0.0, 0.3333, 0.3663], ["H", 0.1667, 0.6667, 0.3428], ["H", 0.3333, 0.0, 0.3428], ["H", 0.1667, 0.1667, 0.3428], ["H", 0.3333, 0.5, 0.3428], ["H", 0.5, 0.8333, 0.3428], ["H", 0.5, 0.3333, 0.3428], ["H", 0.6667, 0.6667, 0.3428], ["H", 0.8333, 0.0, 0.3428], ["H", 0.6667, 0.1667, 0.3428], ["H", 0.8333, 0.5, 0.3428], ["H", 0.0, 0.8333, 0.3428], ["H", 0.0, 0.3333, 0.3428], ["Si", 0.9945, 0.506, 0.9958], ["Si", 0.1688, 0.837, 0.0076], ["Si", 0.0036, 0.006, 0.0003], ["Si", 0.17, 0.3432, 0.9999], ["Si", 0.3367, 0.6703, 0.9995], ["Si", 0.3402, 0.1716, 0.9988], ["Si", 0.5005, 0.5067, 0.9988], ["Si", 0.6703, 0.8358, 0.0003], ["Si", 0.5058, 0.0021, 0.0008], ["Si", 0.6655, 0.3316, 0.0002], ["Si", 0.8296, 0.6661, 0.0007], ["Si", 0.8411, 0.1691, 0.9976], ["C", 0.1652, 0.6672, 0.0121], ["C", 0.3367, 0.0033, 0.0141], ["C", 0.1716, 0.1717, 0.0125], ["C", 0.335, 0.5051, 0.0144], ["C", 0.5029, 0.8356, 0.0138], ["C", 0.5013, 0.3375, 0.0133], ["C", 0.6675, 0.6696, 0.0146], ["C", 0.8368, 0.0024, 0.0139], ["C", 0.6719, 0.168, 0.0137], ["C", 0.8319, 0.5003, 0.0131], ["C", 0.0011, 0.8366, 0.0139], ["C", 0.0006, 0.3418, 0.0122], ["Si", 0.1658, 0.6649, 0.0553], ["Si", 0.3344, 0.0013, 0.0561], ["Si", 0.1679, 0.1682, 0.0547], ["Si", 0.3339, 0.5009, 0.0552], ["Si", 0.5012, 0.8336, 0.0552], ["Si", 0.5, 0.3346, 0.0548], ["Si", 0.6662, 0.6667, 0.0554], ["Si", 0.8338, 0.0008, 0.0551], ["Si", 0.6686, 0.1669, 0.0549], ["Si", 0.8328, 0.4989, 0.0548], ["Si", 0.9995, 0.8341, 0.0561], ["Si", 0.9993, 0.3353, 0.0542], ["C", 0.1667, 0.5, 0.0689], ["C", 0.3333, 0.8333, 0.0689], ["C", 0.1667, 1.0, 0.0689], ["C", 0.3333, 0.3333, 0.0689], ["C", 0.5, 0.6667, 0.0689], ["C", 0.5, 0.1667, 0.0689], ["C", 0.6667, 0.5, 0.0689], ["C", 0.8333, 0.8333, 0.0689], ["C", 0.6667, 1.0, 0.0689], ["C", 0.8333, 0.3333, 0.0689], ["C", 0.0, 0.6667, 0.0689], ["C", 0.0, 0.1667, 0.0689], ["Si", 0.1667, 0.5, 0.1104], ["Si", 0.3333, 0.8333, 0.1104], ["Si", 0.1667, 1.0, 0.1104], ["Si", 0.3333, 0.3333, 0.1104], ["Si", 0.5, 0.6667, 0.1104], ["Si", 0.5, 0.1667, 0.1104], ["Si", 0.6667, 0.5, 0.1104], ["Si", 0.8333, 0.8333, 0.1104], ["Si", 0.6667, 1.0, 0.1104], ["Si", 0.8333, 0.3333, 0.1104], ["Si", 0.0, 0.6667, 0.1104], ["Si", 0.0, 0.1667, 0.1104], ["C", 0.1667, 0.6667, 0.1243], ["C", 0.3333, 0.0, 0.1243], ["C", 0.1667, 0.1667, 0.1243], ["C", 0.3333, 0.5, 0.1243], ["C", 0.5, 0.8333, 0.1243], ["C", 0.5, 0.3333, 0.1243], ["C", 0.6667, 0.6667, 0.1243], ["C", 0.8333, 0.0, 0.1243], ["C", 0.6667, 0.1667, 0.1243], ["C", 0.8333, 0.5, 0.1243], ["C", 0.0, 0.8333, 0.1243], ["C", 0.0, 0.3333, 0.1243], ["Si", 0.1667, 0.6667, 0.1657], ["Si", 0.3333, 0.0, 0.1657], ["Si", 0.1667, 0.1667, 0.1657], ["Si", 0.3333, 0.5, 0.1657], ["Si", 0.5, 0.8333, 0.1657], ["Si", 0.5, 0.3333, 0.1657], ["Si", 0.6667, 0.6667, 0.1657], ["Si", 0.8333, 0.0, 0.1657], ["Si", 0.6667, 0.1667, 0.1657], ["Si", 0.8333, 0.5, 0.1657], ["Si", 0.0, 0.8333, 0.1657], ["Si", 0.0, 0.3333, 0.1657], ["C", 1.0, 0.5, 0.1793], ["C", 0.1667, 0.8333, 0.1793], ["C", 0.0, 0.0, 0.1793], ["C", 0.1667, 0.3333, 0.1793], ["C", 0.3333, 0.6667, 0.1793], ["C", 0.3333, 0.1667, 0.1793], ["C", 0.5, 0.5, 0.1793], ["C", 0.6667, 0.8333, 0.1793], ["C", 0.5, 1.0, 0.1793], ["C", 0.6667, 0.3333, 0.1793], ["C", 0.8333, 0.6667, 0.1793], ["C", 0.8333, 0.1667, 0.1793], ["Si", 1.0, 0.5, 0.2209], ["Si", 0.1667, 0.8333, 0.2209], ["Si", 0.0, 0.0, 0.2209], ["Si", 0.1667, 0.3333, 0.2209], ["Si", 0.3333, 0.6667, 0.2209], ["Si", 0.3333, 0.1667, 0.2209], ["Si", 0.5, 0.5, 0.2209], ["Si", 0.6667, 0.8333, 0.2209], ["Si", 0.5, 1.0, 0.2209], ["Si", 0.6667, 0.3333, 0.2209], ["Si", 0.8333, 0.6667, 0.2209], ["Si", 0.8333, 0.1667, 0.2209], ["C", 0.1667, 0.6667, 0.2347], ["C", 0.3333, 0.0, 0.2347], ["C", 0.1667, 0.1667, 0.2347], ["C", 0.3333, 0.5, 0.2347], ["C", 0.5, 0.8333, 0.2347], ["C", 0.5, 0.3333, 0.2347], ["C", 0.6667, 0.6667, 0.2347], ["C", 0.8333, 0.0, 0.2347], ["C", 0.6667, 0.1667, 0.2347], ["C", 0.8333, 0.5, 0.2347], ["C", 0.0, 0.8333, 0.2347], ["C", 0.0, 0.3333, 0.2347], ["H", 0.1667, 0.6667, 0.2582], ["H", 0.3333, 0.0, 0.2582], ["H", 0.1667, 0.1667, 0.2582], ["H", 0.3333, 0.5, 0.2582], ["H", 0.5, 0.8333, 0.2582], ["H", 0.5, 0.3333, 0.2582], ["H", 0.6667, 0.6667, 0.2582], ["H", 0.8333, 0.0, 0.2582], ["H", 0.6667, 0.1667, 0.2582], ["H", 0.8333, 0.5, 0.2582], ["H", 0.0, 0.8333, 0.2582], ["H", 0.0, 0.3333, 0.2582], ["O", 0.2011, 0.7167, 0.6865], ["Si", 0.0464, 0.9972, 0.8195], ["O", 0.6589, 0.1437, 0.6853], ["Si", 0.7622, 0.2362, 0.7596], ["O", 0.7456, 0.9767, 0.8003], ["Hf", 0.1624, 0.5261, 0.6635], ["O", 0.9696, 0.255, 0.9045], ["O", 0.264, 0.3016, 0.7347], ["O", 0.7688, 0.4905, 0.9167], ["O", 0.9817, 0.5328, 0.9594], ["O", 0.6028, 0.875, 0.696], ["O", 0.9737, 0.2234, 0.6777], ["Si", 0.457, 0.0882, 0.7535], ["O", 0.4245, 0.2116, 0.7381], ["O", 0.3266, 0.1782, 0.6361], ["O", 0.0039, 0.3216, 0.836], ["Si", 0.3055, 0.965, 0.8351], ["Si", 0.6599, 0.1601, 0.6501], ["O", 0.512, 0.4164, 0.8907], ["O", 0.7718, 0.7609, 0.747], ["O", 0.3408, 0.6807, 0.9645], ["O", 0.8987, 0.3009, 0.7826], ["N", 0.8385, 0.6764, 0.9642], ["O", 0.533, 0.5203, 0.7382], ["O", 0.2591, 0.6884, 0.7657], ["O", 0.1478, 0.1421, 0.6872], ["O", 0.2347, 0.3136, 0.8676], ["O", 0.0599, 0.5599, 0.8078], ["Hf", 0.5453, 0.0023, 0.8887], ["O", 0.6667, 0.6771, 0.9153], ["O", 0.489, 0.4941, 0.6357], ["N", 0.5966, 0.1834, 0.7754], ["O", 0.779, 0.3751, 0.8249], ["O", 0.684, 0.5002, 0.78], ["O", 0.5323, 0.1452, 0.9157], ["Hf", 0.8362, 0.953, 0.7642], ["O", 0.1453, 0.1679, 0.8105], ["O", 0.4975, 0.5262, 0.9642], ["O", 0.1858, 0.8522, 0.6387], ["Si", 0.6391, 0.0296, 0.7116], ["O", 0.8605, 0.9527, 0.6837], ["Hf", 0.838, 0.8353, 0.9392], ["Si", 0.1512, 0.8311, 0.6732], ["O", 0.0159, 0.0891, 0.7386], ["O", 0.601, 0.759, 0.8383], ["O", 0.9842, 0.7854, 0.6777], ["O", 0.0034, 0.0047, 0.9639], ["Si", 0.9946, 0.0879, 0.6683], ["O", 0.8222, 0.5193, 0.691], ["Si", 0.7294, 0.9285, 0.8347], ["Si", 0.4996, 0.6225, 0.8161], ["Si", 0.9323, 0.3928, 0.8139], ["O", 0.0141, 0.6619, 0.734], ["O", 0.9392, 0.9778, 0.9042], ["Si", 0.9113, 0.5042, 0.7186], ["O", 0.7995, 0.1569, 0.6355], ["O", 0.5203, 0.8434, 0.9118], ["O", 0.6677, 0.836, 0.6395], ["Hf", 0.935, 0.162, 0.8671], ["O", 0.867, 0.1638, 0.963], ["N", 0.3217, 0.5837, 0.8157], ["N", 0.7691, 0.1041, 0.7382], ["O", 0.4682, 0.3532, 0.6922], ["Hf", 0.2244, 0.7805, 0.733], ["N", 0.906, 0.9636, 0.8442], ["O", 0.2248, 0.9473, 0.7005], ["N", 0.1292, 0.9289, 0.8419], ["O", 0.2762, 0.9714, 0.7568], ["O", 0.6493, 0.3076, 0.9645], ["Si", 0.898, 0.601, 0.9392], ["O", 0.004, 0.4979, 0.6371], ["Hf", 0.2559, 0.3655, 0.8267], ["O", 0.663, 0.3055, 0.6371], ["O", 0.6759, 0.8322, 0.9641], ["Hf", 0.0489, 0.1951, 0.9368], ["Hf", 0.3418, 0.34, 0.6599], ["O", 0.3731, 0.943, 0.8652], ["Si", 0.2355, 0.6683, 0.802], ["N", 0.7175, 0.0448, 0.86], ["Hf", 0.9636, 0.8411, 0.875], ["Si", 0.4359, 0.365, 0.7256], ["Si", 0.6519, 0.6138, 0.7634], ["Hf", 0.5855, 0.332, 0.8097], ["O", 0.9788, 0.7516, 0.9173], ["O", 0.2907, 0.8336, 0.8131], ["O", 0.6956, 0.6812, 0.6821], ["Si", 0.6777, 0.5484, 0.8967], ["O", 0.1683, 0.3497, 0.9648], ["O", 0.3677, 0.1601, 0.9635], ["O", 0.1764, 0.3545, 0.6359], ["O", 0.0081, 0.0364, 0.6362], ["O", 0.7951, 0.3758, 0.7386], ["O", 0.2501, 0.4344, 0.6895], ["Hf", 0.4727, 0.6659, 0.9353], ["Si", 0.6981, 0.8311, 0.6744], ["O", 0.5053, 0.0169, 0.9653], ["O", 0.7878, 0.6459, 0.8699], ["Si", 0.8233, 0.6486, 0.6721], ["O", 0.5787, 0.6832, 0.7844], ["N", 0.4741, 0.449, 0.8218], ["Si", 0.3381, 0.3687, 0.8973], ["O", 0.4144, 0.1307, 0.8227], ["O", 0.0296, 0.4545, 0.7083], ["O", 0.2386, 0.2356, 0.9186], ["O", 0.9772, 0.9238, 0.788], ["O", 0.3472, 0.5175, 0.9077], ["Hf", 0.1913, 0.0789, 0.7288], ["O", 0.814, 0.6331, 0.6369], ["Si", 0.5135, 0.1611, 0.9499], ["O", 0.5148, 0.0203, 0.6366], ["O", 0.4809, 0.985, 0.7289], ["O", 0.3198, 0.6553, 0.6371], ["Hf", 0.0764, 0.2919, 0.715]]}, "structure_after_r2scan": {"lattice_angstrom": [[9.228, 5.328, 0.0], [-9.228, 5.328, 0.0], [0.0, 0.0, 45.597]], "sites_fractional": [["Si", 0.9972, 0.4969, 0.6013], ["Si", 0.1673, 0.8338, 0.6026], ["Si", 0.9994, 0.0034, 0.6008], ["Si", 0.1655, 0.3339, 0.5998], ["Si", 0.3301, 0.6629, 0.6015], ["Si", 0.3312, 0.1654, 0.6006], ["Si", 0.497, 0.4973, 0.6004], ["Si", 0.6648, 0.8299, 0.6027], ["Si", 0.4979, 0.9981, 0.6003], ["Si", 0.6635, 0.3267, 0.6011], ["Si", 0.8277, 0.6578, 0.6016], ["Si", 0.8266, 0.1628, 0.5999], ["C", 0.1643, 0.6664, 0.588], ["C", 0.3309, 0.9979, 0.5877], ["C", 0.1653, 0.1665, 0.5866], ["C", 0.332, 0.4995, 0.5864], ["C", 0.4985, 0.8303, 0.5885], ["C", 0.4998, 0.3315, 0.5873], ["C", 0.6653, 0.6652, 0.588], ["C", 0.8301, 0.9969, 0.5878], ["C", 0.6628, 0.1634, 0.5856], ["C", 0.8305, 0.495, 0.5875], ["C", 0.9974, 0.8314, 0.5898], ["C", 0.9964, 0.3301, 0.5874], ["Si", 0.1663, 0.6669, 0.5463], ["Si", 0.3328, 0.9995, 0.546], ["Si", 0.1665, 0.1669, 0.5456], ["Si", 0.3331, 0.5001, 0.5456], ["Si", 0.4999, 0.8325, 0.5464], ["Si", 0.5002, 0.3329, 0.5459], ["Si", 0.6664, 0.6666, 0.5462], ["Si", 0.8324, 0.9991, 0.546], ["Si", 0.6659, 0.1663, 0.5452], ["Si", 0.8326, 0.4987, 0.546], ["Si", 0.9996, 0.8328, 0.5467], ["Si", 0.9992, 0.3327, 0.5458], ["C", 0.1667, 0.5, 0.5321], ["C", 0.3333, 0.8333, 0.5321], ["C", 0.1667, 1.0, 0.5321], ["C", 0.3333, 0.3333, 0.5321], ["C", 0.5, 0.6667, 0.5321], ["C", 0.5, 0.1667, 0.5321], ["C", 0.6667, 0.5, 0.5321], ["C", 0.8333, 0.8333, 0.5321], ["C", 0.6667, 1.0, 0.5321], ["C", 0.8333, 0.3333, 0.5321], ["C", 0.0, 0.6667, 0.5321], ["C", 0.0, 0.1667, 0.5321], ["Si", 0.1667, 0.5, 0.4906], ["Si", 0.3333, 0.8333, 0.4906], ["Si", 0.1667, 1.0, 0.4906], ["Si", 0.3333, 0.3333, 0.4906], ["Si", 0.5, 0.6667, 0.4906], ["Si", 0.5, 0.1667, 0.4906], ["Si", 0.6667, 0.5, 0.4906], ["Si", 0.8333, 0.8333, 0.4906], ["Si", 0.6667, 1.0, 0.4906], ["Si", 0.8333, 0.3333, 0.4906], ["Si", 0.0, 0.6667, 0.4906], ["Si", 0.0, 0.1667, 0.4906], ["C", 0.1667, 0.6667, 0.4767], ["C", 0.3333, 0.0, 0.4767], ["C", 0.1667, 0.1667, 0.4767], ["C", 0.3333, 0.5, 0.4767], ["C", 0.5, 0.8333, 0.4767], ["C", 0.5, 0.3333, 0.4767], ["C", 0.6667, 0.6667, 0.4767], ["C", 0.8333, 0.0, 0.4767], ["C", 0.6667, 0.1667, 0.4767], ["C", 0.8333, 0.5, 0.4767], ["C", 0.0, 0.8333, 0.4767], ["C", 0.0, 0.3333, 0.4767], ["Si", 0.1667, 0.6667, 0.4353], ["Si", 0.3333, 0.0, 0.4353], ["Si", 0.1667, 0.1667, 0.4353], ["Si", 0.3333, 0.5, 0.4353], ["Si", 0.5, 0.8333, 0.4353], ["Si", 0.5, 0.3333, 0.4353], ["Si", 0.6667, 0.6667, 0.4353], ["Si", 0.8333, 0.0, 0.4353], ["Si", 0.6667, 0.1667, 0.4353], ["Si", 0.8333, 0.5, 0.4353], ["Si", 0.0, 0.8333, 0.4353], ["Si", 0.0, 0.3333, 0.4353], ["C", 1.0, 0.5, 0.4217], ["C", 0.1667, 0.8333, 0.4217], ["C", 0.0, 0.0, 0.4217], ["C", 0.1667, 0.3333, 0.4217], ["C", 0.3333, 0.6667, 0.4217], ["C", 0.3333, 0.1667, 0.4217], ["C", 0.5, 0.5, 0.4217], ["C", 0.6667, 0.8333, 0.4217], ["C", 0.5, 1.0, 0.4217], ["C", 0.6667, 0.3333, 0.4217], ["C", 0.8333, 0.6667, 0.4217], ["C", 0.8333, 0.1667, 0.4217], ["Si", 1.0, 0.5, 0.3801], ["Si", 0.1667, 0.8333, 0.3801], ["Si", 0.0, 0.0, 0.3801], ["Si", 0.1667, 0.3333, 0.3801], ["Si", 0.3333, 0.6667, 0.3801], ["Si", 0.3333, 0.1667, 0.3801], ["Si", 0.5, 0.5, 0.3801], ["Si", 0.6667, 0.8333, 0.3801], ["Si", 0.5, 1.0, 0.3801], ["Si", 0.6667, 0.3333, 0.3801], ["Si", 0.8333, 0.6667, 0.3801], ["Si", 0.8333, 0.1667, 0.3801], ["C", 0.1667, 0.6667, 0.3663], ["C", 0.3333, 0.0, 0.3663], ["C", 0.1667, 0.1667, 0.3663], ["C", 0.3333, 0.5, 0.3663], ["C", 0.5, 0.8333, 0.3663], ["C", 0.5, 0.3333, 0.3663], ["C", 0.6667, 0.6667, 0.3663], ["C", 0.8333, 0.0, 0.3663], ["C", 0.6667, 0.1667, 0.3663], ["C", 0.8333, 0.5, 0.3663], ["C", 0.0, 0.8333, 0.3663], ["C", 0.0, 0.3333, 0.3663], ["H", 0.1667, 0.6667, 0.3428], ["H", 0.3333, 0.0, 0.3428], ["H", 0.1667, 0.1667, 0.3428], ["H", 0.3333, 0.5, 0.3428], ["H", 0.5, 0.8333, 0.3428], ["H", 0.5, 0.3333, 0.3428], ["H", 0.6667, 0.6667, 0.3428], ["H", 0.8333, 0.0, 0.3428], ["H", 0.6667, 0.1667, 0.3428], ["H", 0.8333, 0.5, 0.3428], ["H", 0.0, 0.8333, 0.3428], ["H", 0.0, 0.3333, 0.3428], ["Si", 0.9951, 0.5043, 0.9963], ["Si", 0.1688, 0.8358, 0.0074], ["Si", 0.0028, 0.0042, 0.0001], ["Si", 0.17, 0.3418, 0.9998], ["Si", 0.3366, 0.6687, 0.9994], ["Si", 0.3401, 0.1696, 0.9986], ["Si", 0.5005, 0.5043, 0.999], ["Si", 0.6703, 0.834, 1.0], ["Si", 0.5055, 0.0004, 0.0009], ["Si", 0.6647, 0.3295, 1.0], ["Si", 0.8302, 0.6648, 0.0005], ["Si", 0.8406, 0.1682, 0.9979], ["C", 0.1655, 0.6663, 0.0123], ["C", 0.3364, 0.0018, 0.0142], ["C", 0.1713, 0.1701, 0.0122], ["C", 0.3349, 0.5035, 0.0143], ["C", 0.503, 0.8342, 0.0136], ["C", 0.5012, 0.3359, 0.0133], ["C", 0.6676, 0.6681, 0.0144], ["C", 0.8361, 0.0009, 0.0138], ["C", 0.6718, 0.1669, 0.0138], ["C", 0.8315, 0.4986, 0.013], ["C", 0.0011, 0.8357, 0.0139], ["C", 0.001, 0.3404, 0.0124], ["Si", 0.1659, 0.665, 0.0553], ["Si", 0.3342, 0.0009, 0.056], ["Si", 0.1679, 0.1678, 0.0545], ["Si", 0.3339, 0.5006, 0.055], ["Si", 0.5014, 0.8333, 0.055], ["Si", 0.4999, 0.3343, 0.0547], ["Si", 0.6662, 0.6663, 0.0551], ["Si", 0.8335, 0.0004, 0.0549], ["Si", 0.6687, 0.1667, 0.0549], ["Si", 0.8323, 0.4984, 0.0547], ["Si", 0.9995, 0.834, 0.056], ["Si", 0.9992, 0.335, 0.0542], ["C", 0.1667, 0.5, 0.0689], ["C", 0.3333, 0.8333, 0.0689], ["C", 0.1667, 1.0, 0.0689], ["C", 0.3333, 0.3333, 0.0689], ["C", 0.5, 0.6667, 0.0689], ["C", 0.5, 0.1667, 0.0689], ["C", 0.6667, 0.5, 0.0689], ["C", 0.8333, 0.8333, 0.0689], ["C", 0.6667, 1.0, 0.0689], ["C", 0.8333, 0.3333, 0.0689], ["C", 0.0, 0.6667, 0.0689], ["C", 0.0, 0.1667, 0.0689], ["Si", 0.1667, 0.5, 0.1104], ["Si", 0.3333, 0.8333, 0.1104], ["Si", 0.1667, 1.0, 0.1104], ["Si", 0.3333, 0.3333, 0.1104], ["Si", 0.5, 0.6667, 0.1104], ["Si", 0.5, 0.1667, 0.1104], ["Si", 0.6667, 0.5, 0.1104], ["Si", 0.8333, 0.8333, 0.1104], ["Si", 0.6667, 1.0, 0.1104], ["Si", 0.8333, 0.3333, 0.1104], ["Si", 0.0, 0.6667, 0.1104], ["Si", 0.0, 0.1667, 0.1104], ["C", 0.1667, 0.6667, 0.1243], ["C", 0.3333, 0.0, 0.1243], ["C", 0.1667, 0.1667, 0.1243], ["C", 0.3333, 0.5, 0.1243], ["C", 0.5, 0.8333, 0.1243], ["C", 0.5, 0.3333, 0.1243], ["C", 0.6667, 0.6667, 0.1243], ["C", 0.8333, 0.0, 0.1243], ["C", 0.6667, 0.1667, 0.1243], ["C", 0.8333, 0.5, 0.1243], ["C", 0.0, 0.8333, 0.1243], ["C", 0.0, 0.3333, 0.1243], ["Si", 0.1667, 0.6667, 0.1657], ["Si", 0.3333, 0.0, 0.1657], ["Si", 0.1667, 0.1667, 0.1657], ["Si", 0.3333, 0.5, 0.1657], ["Si", 0.5, 0.8333, 0.1657], ["Si", 0.5, 0.3333, 0.1657], ["Si", 0.6667, 0.6667, 0.1657], ["Si", 0.8333, 0.0, 0.1657], ["Si", 0.6667, 0.1667, 0.1657], ["Si", 0.8333, 0.5, 0.1657], ["Si", 0.0, 0.8333, 0.1657], ["Si", 0.0, 0.3333, 0.1657], ["C", 1.0, 0.5, 0.1793], ["C", 0.1667, 0.8333, 0.1793], ["C", 0.0, 0.0, 0.1793], ["C", 0.1667, 0.3333, 0.1793], ["C", 0.3333, 0.6667, 0.1793], ["C", 0.3333, 0.1667, 0.1793], ["C", 0.5, 0.5, 0.1793], ["C", 0.6667, 0.8333, 0.1793], ["C", 0.5, 1.0, 0.1793], ["C", 0.6667, 0.3333, 0.1793], ["C", 0.8333, 0.6667, 0.1793], ["C", 0.8333, 0.1667, 0.1793], ["Si", 1.0, 0.5, 0.2209], ["Si", 0.1667, 0.8333, 0.2209], ["Si", 0.0, 0.0, 0.2209], ["Si", 0.1667, 0.3333, 0.2209], ["Si", 0.3333, 0.6667, 0.2209], ["Si", 0.3333, 0.1667, 0.2209], ["Si", 0.5, 0.5, 0.2209], ["Si", 0.6667, 0.8333, 0.2209], ["Si", 0.5, 1.0, 0.2209], ["Si", 0.6667, 0.3333, 0.2209], ["Si", 0.8333, 0.6667, 0.2209], ["Si", 0.8333, 0.1667, 0.2209], ["C", 0.1667, 0.6667, 0.2347], ["C", 0.3333, 0.0, 0.2347], ["C", 0.1667, 0.1667, 0.2347], ["C", 0.3333, 0.5, 0.2347], ["C", 0.5, 0.8333, 0.2347], ["C", 0.5, 0.3333, 0.2347], ["C", 0.6667, 0.6667, 0.2347], ["C", 0.8333, 0.0, 0.2347], ["C", 0.6667, 0.1667, 0.2347], ["C", 0.8333, 0.5, 0.2347], ["C", 0.0, 0.8333, 0.2347], ["C", 0.0, 0.3333, 0.2347], ["H", 0.1667, 0.6667, 0.2582], ["H", 0.3333, 0.0, 0.2582], ["H", 0.1667, 0.1667, 0.2582], ["H", 0.3333, 0.5, 0.2582], ["H", 0.5, 0.8333, 0.2582], ["H", 0.5, 0.3333, 0.2582], ["H", 0.6667, 0.6667, 0.2582], ["H", 0.8333, 0.0, 0.2582], ["H", 0.6667, 0.1667, 0.2582], ["H", 0.8333, 0.5, 0.2582], ["H", 0.0, 0.8333, 0.2582], ["H", 0.0, 0.3333, 0.2582], ["O", 0.1973, 0.7055, 0.6863], ["Si", 0.0461, 0.9782, 0.8183], ["O", 0.6519, 0.1282, 0.6852], ["Si", 0.7561, 0.2141, 0.7586], ["O", 0.7438, 0.9604, 0.8], ["Hf", 0.16, 0.5149, 0.663], ["O", 0.9667, 0.2424, 0.904], ["O", 0.261, 0.2851, 0.735], ["O", 0.7687, 0.4847, 0.9177], ["O", 0.9828, 0.5298, 0.9598], ["O", 0.5934, 0.8564, 0.6949], ["O", 0.9696, 0.208, 0.6781], ["Si", 0.4495, 0.0673, 0.753], ["O", 0.4156, 0.1884, 0.7372], ["O", 0.3245, 0.1719, 0.6361], ["O", 0.0037, 0.2958, 0.8348], ["Si", 0.3044, 0.9435, 0.8347], ["Si", 0.6567, 0.1525, 0.6501], ["O", 0.5118, 0.4067, 0.8916], ["O", 0.7755, 0.7391, 0.7458], ["O", 0.3403, 0.6757, 0.9643], ["O", 0.8945, 0.279, 0.7813], ["N", 0.8425, 0.6766, 0.9639], ["O", 0.5315, 0.4948, 0.7406], ["O", 0.2564, 0.6695, 0.7648], ["O", 0.1426, 0.1281, 0.6882], ["O", 0.2398, 0.3035, 0.8672], ["O", 0.0609, 0.5354, 0.8071], ["Hf", 0.5455, 0.9927, 0.8885], ["O", 0.6662, 0.67, 0.9151], ["O", 0.4852, 0.4875, 0.636], ["N", 0.5909, 0.1642, 0.7745], ["O", 0.7805, 0.3508, 0.8248], ["O", 0.6942, 0.4833, 0.7807], ["O", 0.5312, 0.1366, 0.9154], ["Hf", 0.8265, 0.9293, 0.7636], ["O", 0.1505, 0.149, 0.8098], ["O", 0.4978, 0.5208, 0.9641], ["O", 0.1827, 0.8467, 0.639], ["Si", 0.6289, 0.0097, 0.7108], ["O", 0.8546, 0.9365, 0.6837], ["Hf", 0.838, 0.8314, 0.9384], ["Si", 0.1461, 0.8193, 0.6734], ["O", 0.0083, 0.0775, 0.7391], ["O", 0.601, 0.7415, 0.8383], ["O", 0.9781, 0.7696, 0.6778], ["O", 0.0001, 0.001, 0.9635], ["Si", 0.9906, 0.0722, 0.669], ["O", 0.8157, 0.5036, 0.6907], ["Si", 0.7286, 0.9113, 0.8344], ["Si", 0.5044, 0.6051, 0.8156], ["Si", 0.9328, 0.3682, 0.813], ["O", 0.0069, 0.6424, 0.7341], ["O", 0.9394, 0.9672, 0.9023], ["Si", 0.9055, 0.4863, 0.718], ["O", 0.7975, 0.1522, 0.6355], ["O", 0.5216, 0.8372, 0.9121], ["O", 0.6665, 0.8274, 0.639], ["Hf", 0.9349, 0.1404, 0.8676], ["O", 0.8679, 0.1643, 0.9632], ["N", 0.326, 0.5643, 0.8138], ["N", 0.7558, 0.0778, 0.7378], ["O", 0.4657, 0.3412, 0.6922], ["Hf", 0.2172, 0.7622, 0.7328], ["N", 0.9052, 0.9439, 0.8428], ["O", 0.2136, 0.9312, 0.7015], ["N", 0.1286, 0.9098, 0.8408], ["O", 0.2695, 0.9516, 0.7575], ["O", 0.6478, 0.3026, 0.9644], ["Si", 0.9002, 0.5975, 0.9394], ["O", 0.0031, 0.4933, 0.6371], ["Hf", 0.2591, 0.3466, 0.8259], ["O", 0.6604, 0.2988, 0.6373], ["O", 0.6776, 0.8284, 0.9636], ["Hf", 0.0481, 0.193, 0.9375], ["Hf", 0.3408, 0.3325, 0.66], ["O", 0.3718, 0.9236, 0.8652], ["Si", 0.236, 0.6469, 0.8012], ["N", 0.718, 0.0268, 0.8601], ["Hf", 0.9639, 0.8251, 0.874], ["Si", 0.4324, 0.3453, 0.7258], ["Si", 0.66, 0.5943, 0.7636], ["Hf", 0.5888, 0.312, 0.8094], ["O", 0.981, 0.7441, 0.9168], ["O", 0.2899, 0.8108, 0.8131], ["O", 0.6887, 0.6657, 0.6817], ["Si", 0.6772, 0.5399, 0.8972], ["O", 0.1687, 0.3489, 0.9647], ["O", 0.3674, 0.1561, 0.9634], ["O", 0.1745, 0.3473, 0.636], ["O", 0.0062, 0.0268, 0.6365], ["O", 0.7906, 0.3536, 0.7374], ["O", 0.2482, 0.4236, 0.6896], ["Hf", 0.4717, 0.6582, 0.9355], ["Si", 0.6927, 0.8162, 0.6738], ["O", 0.5044, 0.0131, 0.9654], ["O", 0.7858, 0.6313, 0.8699], ["Si", 0.8172, 0.6337, 0.6719], ["O", 0.5937, 0.6703, 0.7848], ["N", 0.4774, 0.4307, 0.821], ["Si", 0.338, 0.3606, 0.8974], ["O", 0.4154, 0.1093, 0.8226], ["O", 0.0262, 0.4408, 0.7073], ["O", 0.2369, 0.2293, 0.919], ["O", 0.9768, 0.9086, 0.7864], ["O", 0.3473, 0.5102, 0.9076], ["Hf", 0.1808, 0.0603, 0.7307], ["O", 0.8098, 0.6239, 0.6367], ["Si", 0.5126, 0.1561, 0.9496], ["O", 0.5125, 0.0139, 0.6362], ["O", 0.4698, 0.9642, 0.7278], ["O", 0.3173, 0.6492, 0.6372], ["Hf", 0.0758, 0.2795, 0.7147]]}, "definitions": "The barrier for holes is the channel's valence edge less the insulator's, and that for electrons is the insulator's conduction edge less the channel's. By our own rule, the glass's valence edge passes over one filled level for every 20 anions, which in oxides usually puts it 0.2 to 0.7 eV under the highest, and with nitrogen can put it further. Its conduction edge passes over up to as many empty levels that are spread over fewer than ten atoms.", "run_times": ["r²SCAN and HSE06 on the channel's crystal (8 atoms): 8 s on 16 vCPUs (Intel Xeon).", "melt, quench and vibrations of the glass with PET-MAD, 6 runs (110 atoms): 2,284 to 2,902 s each on 4 vCPUs (AMD EPYC).", "r²SCAN relaxation of the glass in the DFT code, 6 runs (110 atoms): 137 to 365 s each on 16 vCPUs (AMD EPYC, Intel Xeon).", "levels of the glass in the DFT code, once with HSE06 and twice with dielectric-dependent PBE0, 6 runs (110 atoms): 372 to 637 s each on 16 vCPUs (AMD EPYC, Intel Xeon).", "melt and quench of the insulator on the channel with PET-MAD, 10 runs (281 atoms): 1,074 to 1,912 s each on 16 vCPUs (AMD EPYC, Intel Xeon).", "r²SCAN relaxation of the stack in the DFT code, 10 runs (377 atoms): 269 to 599 s each on 16 vCPUs (AMD EPYC, Intel Xeon)."]}